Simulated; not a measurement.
{"formula": "Ge8Te7Se", "space_group": "R3m", "property": "second-order optical susceptibility", "method": {"name": "r²SCAN perturbation theory to third order, for the electrons at low frequency with the ions held, on the structure from r²SCAN+rVV10", "program": "The DFT code, with our own scripts for the figures over directions", "known_error": "The error of these figures isn't known, since our tests against measurement counted no such run."}, "notes": ["The response has local fields but no excitons, and keeps r²SCAN's own gap, which is about 0.5 eV on its k-mesh, though a mesh can miss the band edges.", "The values leave out spin–orbit coupling."], "caution": "Some of these results are doubtful; see the notes after them.", "structure": {"cell": {"a": 8.284, "c": 21.624}, "sites": [["Ge", "3a", 0, 0, 0], ["Ge", "3a", 0, 0, 0.4993], ["Ge", "9b", 0.1585, 0.8415, 0.8318], ["Ge", "9b", 0.1654, 0.8346, 0.334], ["Te", "3a", 0, 0, 0.2663], ["Te", "9b", 0.1665, 0.8335, 0.0991], ["Te", "9b", 0.1666, 0.8334, 0.5991], ["Se", "3a", 0, 0, 0.7716]], "relaxed_in": "r²SCAN+rVV10", "starting_structure": "an ordered model of a disordered alloy, made by putting other elements into a structure from the Materials Project or the Crystallography Open Database and relaxing it with the learned potential PET-OMat"}, "values": {"powder_d_pm_per_V": null, "largest_d_with_pump_and_harmonic_polarised_alike_pm_per_V": null}, "ground_state": {"method": "r²SCAN+rVV10", "program": "dft", "energy_above_hull_meV_per_atom": 37, "magnetic_order": "none"}, "notes_on_the_results": {"notes": ["This run failed a check, so its figures are only in these notes, as calculated, and aren't given as values. In r²SCAN+rVV10 the least direct gap is only 0.49 eV, under our limit of 0.7 eV, below which a response of third order depends strongly on the gap, and may not be converged.", "d = χ⁽²⁾/2 in pm/V, with x along a and z along c: d₃₁ = +1576, d₂₂ = +1330, d₃₃ = +67.2, and symmetry gives the rest.", "Kurtz and Perry's root mean square over orientations, as for a powder, is 1805 pm/V. With the pump and its harmonic polarised alike, d reaches 2653 pm/V, at θ = 62° from z and φ = −30° from x.", "The electrons' refractive index at low frequency is 6.117 for light polarised across c and 5.455 along it. Miller's ratio, the powder's d over the cube of the mean susceptibility of 33.9, is 0.046 pm/V. The run bounds its own numerical error at 7.06 pm/V in an entry of d.", "The remaining notes are on the crystal's structure and ground state.", "In r²SCAN+rVV10, a gap as narrow as this crystal's is often half the real one, or less."]}, "run_times": {"this_property": ["r²SCAN DFPT Raman tensors and χ⁽²⁾ with their ground state (16 atoms, 3×3×3 k-mesh, 7×7×7 k-mesh for the density and further k-points of its own for the field's response): 47 min on 16 vCPUs (AMD EPYC)."]}}